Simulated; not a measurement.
{"formula": "MnAu3", "space_group": "P4/mmm", "property": "Bader charges", "method": {"name": "r²SCAN, with Bader's analysis of the density", "program": "our DFT code", "known_error": "In our tests on over 100 crystals, our DFT code's and VASP's mean charges of an element differed by 0.01 e in the median, and by about 0.3 e at most, in perchlorates, where our DFT code's match a calculation with all the electrons."}, "notes": ["Sites are numbered by element in the order of the structure's list, and are given only where an element's atoms differ by 0.05 e or more.", "A Bader charge is not an oxidation state: in a salt it's usually smaller, and in an alloy it also counts how the atoms share the space.", "Our own script averages the atoms' charges, and gives any maximum of the density on a bond between two like atoms of a non-metal or metalloid to those atoms.", "Electrons between the atoms, as in an electride, count as an atom's unless the density has a maximum there.", "The values leave out spin–orbit coupling.", "The remaining notes are on the crystal's structure and ground state.", "r²SCAN can give a metal moments that are too large, or that the real one lacks, and can choose the wrong order."], "structure": {"cell": {"a": 3.422, "c": 5.847}, "sites": [["Mn", "1a", 0, 0, 0], ["Au", "1b", 0, 0, 0.5], ["Au", "2h", 0.5, 0.5, 0.2404]], "relaxed_in": "r²SCAN", "starting_structure": "a calculated one from the Alexandria database"}, "values": {"mean_charges_e": {"Mn": 1.07, "Au": -0.36}, "charges_of_unlike_sites_e": {"Au1": -0.19, "Au2": -0.44}, "mean_basin_volumes_Å3": {"Mn": 11.0, "Au": 19.1}}, "ground_state": {"method": "r²SCAN", "program": "our DFT code", "energy_above_hull_meV_per_atom": 25, "magnetic_order": "antiferromagnetic"}, "notes_on_the_results": {"notes": ["The remaining notes are on the crystal's structure and ground state.", "The crystal's relaxation began in space group Pmmm with 4 atoms in the primitive cell, and ended within 0.03 Å of the higher symmetry of space group P4/mmm.", "Another structure of this formula, one from OQMD in space group Pmmn, lies 15 meV per atom below the crystal."]}, "run_times": {"this_property": ["Our DFT code, r²SCAN single point with Bader charges (8 atoms, 1,456 k-points, spin-polarised): 33 s on 16 vCPUs (AMD EPYC)."]}}